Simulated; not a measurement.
{"film": "amorphous In–Ga–Zn oxide (In:Ga:Zn = 2:1:1)", "defect": "one added H", "method": "Plane-wave PAW DFT in VASP 6.6.1, with the potentials In_d, Ga_d_GW, Zn, O and H, at 450 eV, in a periodic amorphous cell of about 72 metal atoms, made self-consistent at the one k-point (¼, ¼, ¼). Each run begins with a rough one in PBEsol, which in a charged cell gives a BRMIX warning, as it starts from neutral atoms. Every run is a single point at a structure that r²SCAN relaxed in our DFT code, in a cell that a learned potential had quenched. A defect's structure is a minimum from a search about one site. It needn't be the lowest there, nor its charge the stable one. The cell has one defect for about 100 O, and a uniform background cancels any charge. Its O are matched to the perfect film's by the least movement, which also names any vacant site, and a distance from the defect is from the nearest of that site and its H. r²SCAN and LAK are meta-GGAs, and HSE06 is a screened hybrid. A quadrupole coupling, as NMR sees it, is C_Q = eQV_zz/h, where V_zz is the largest principal value in size of the electric field gradient at the nucleus, with the atoms at rest and no spin. η is that tensor's asymmetry, from 0 to 1, and near 1 the sign of C_Q means little. Q is 2.85783 for ²H, −25.58 for ¹⁷O, 772 for ¹¹⁵In, 107 for ⁷¹Ga and 122 for ⁶⁷Zn, in mb (Pyykkö, Mol. Phys. 116, 1328, 2018), the last good to 8%. The cores are frozen, so their polarisation is left out. The atoms described are any H, any hydroxyl's O, the nearest metal to any H on metal and, where electrons are trapped, the nearby metal or pair of metals whose spheres gain most s electrons in r²SCAN. Beside an H, those must also match the metals that hold the electrons in our DFT code. If that leaves no O or no metal, the most changed one is added, which is that within 4 Å whose 1s level the defect moves most, up or down. In, Ga and Zn count as bonded to O within 2.65, 2.35 and 2.5 Å, and to H within 2.45, 2.2 and 2.25, and H to O within 1.3.", "film's_making": "The film is modelled by 8 cubic, periodic and stoichiometric cells of 171 atoms, with no surface and no hydrogen of their own. A learned potential cooled each from a melt, at 10 K/ps from 1,900 to 700 K, at no pressure. r²SCAN relaxed the cells to zero pressure, though a cube keeps a shear stress of about 1 GPa, and aged them: it put a vacancy (neutral, and +2) or a proton at each O, or a hydride beside each metal atom, relaxed, undid that and relaxed again, and kept any form that was over 0.04 eV lower with no O–O or metal–metal bond. A wider search can still find lower ones. A sputtered or ALD film isn't made so, and its structure may differ.", "known_errors": "Against PySCF's r²SCAN with all electrons in 11 small molecules, the gradients at In, Ga and Zn were on average 10 to 12% too small with the usual potentials, and 2 to 4% with semicore ones, which free the next s and p shells. With either they were about 4% too small at O, and 3% too large at H. In four cells of amorphous InGaZnO₄, semicore potentials raised In's by 10%, Ga's by 9% and Zn's by 4%. No value here is corrected for that. In five defects' cells with the usual potentials, a cutoff of 600 eV or four k-points moved an element's in r²SCAN by under 1% on average. No larger cell was tried, and no second code has repeated a film.", "lab_check": "Against seven measured couplings of Zn, Ga and O in crystalline oxides and hydroxides, r²SCAN's median miss was 20%, which misses our bar of 15%, LAK's 20% and HSE06's 18%. r²SCAN's were 20 to 26% too small at three Ga, 43% at the one Zn, and up to 17% too large at three O. With semicore potentials, which we tried afterwards, its median miss was 18%. We found none at In or H, or in a film.", "series": "Quadrupole couplings: added H atoms in amorphous In–Ga–Zn oxide (In:Ga:Zn = 2:1:1)", "cell": {"name": "cell 6, site 99", "atoms_with_no_defect": "In36 Ga18 Zn18 O99", "side_Å": 13.0, "film's_density_g/cm³": 6.1}, "charge": "−1", "hydrogen_is": "H on metal", "atoms_within_4_Å_of_the_defect_or_described_below,_by_their_numbers_in_this_cell,_xyz_in_Å": "H 171: 0.00 0.00 0.00; In 8: 0.62 1.01 -1.32; In 13: -0.26 -1.04 2.46; O 106: -2.44 -1.10 -0.76; Zn 59: -1.07 -2.49 -0.86; Zn 70: -2.82 0.35 0.28; O 137: -0.52 -2.61 1.15; O 156: 0.27 0.90 2.80; O 99: 1.63 2.51 -0.16; O 115: -0.31 -0.01 -3.07; O 154: -0.81 2.64 -1.48; O 125: 2.46 -0.12 -1.94; O 132: 2.65 -1.69 0.67; O 96: -2.49 -0.69 2.01; O 136: 0.76 -2.80 -1.53; Zn 66: -2.09 -0.78 -2.68; Ga 36: 0.20 3.68 -0.32; In 27: 1.38 -3.40 0.46; In 20: 1.24 -1.49 -3.18; Ga 51: 3.69 -0.82 -0.60", "about_this_form": ["This form came from a search for H on metal, which usually isn't the lowest at this charge: in r²SCAN a hydroxyl beside a metal–metal bond is often lower."], "nuclei": [{"nucleus": "²H of atom 171", "is": "an H on metal", "neighbours_(and_how_many_O_each_metal_has)": "In at 1.77 Å (5 O); nearest O at 2.78 and 2.90 Å", "C_Q_MHz": {"r²SCAN": 0.057, "LAK": 0.059, "HSE06": 0.057}, "η": {"r²SCAN": 0.01, "LAK": 0.01, "HSE06": 0.01}}, {"nucleus": "¹⁷O of atom 106", "is": "the most changed O within 4 Å", "neighbours_(and_how_many_O_each_metal_has)": "Zn at 1.83 Å (3 O), Zn at 1.95 Å (5 O), Zn at 1.97 Å (4 O)", "from_the_defect_Å": 2.78, "in_the_perfect_film": "Zn at 1.93 Å (4 O), Zn at 1.99 Å (5 O), In at 2.16 Å (6 O), Zn at 2.24 Å (4 O)", "moved_from_there_Å": 1.7, "in_the_perfect_film_in_r²SCAN": {"C_Q_MHz": 4.37, "η": 0.53}, "C_Q_MHz": {"r²SCAN": -4.01, "LAK": -3.86, "HSE06": -4.08}, "η": {"r²SCAN": 0.73, "LAK": 0.68, "HSE06": 0.75}}, {"nucleus": "¹¹⁵In of atom 8", "is": "the nearest metal to an H on metal", "neighbours": "O at 2.16, 2.18, 2.22, 2.24 and 2.37 Å; H at 1.77 Å; nearest metal Ga at 2.89 Å", "from_the_defect_Å": 1.77, "in_the_perfect_film": "O at 2.14, 2.14, 2.16, 2.20, 2.21 and 2.34 Å; nearest metal Ga at 2.92 Å", "moved_from_there_Å": 0.21, "in_the_perfect_film_in_r²SCAN": {"C_Q_MHz": 173, "η": 0.41}, "C_Q_MHz": {"r²SCAN": -213, "LAK": -209, "HSE06": -222}, "η": {"r²SCAN": 0.47, "LAK": 0.47, "HSE06": 0.47}}], "other_atoms_within_4_Å": {"columns": "the atom (and its neighbours), its distance from the defect in Å, C_Q in MHz in the perfect film in r²SCAN, the same here in r²SCAN, LAK and HSE06, and η here in r²SCAN", "rows": ["In 13 (5 O) 2.69 -339 -316 -315 -334 0.29", "Zn 59 (5 O) 2.85 -7.0 -23.1 -23.6 -24.1 0.75", "Zn 70 (3 O, was 4 O) 2.86 -37.6 -47.0 -46.9 -49.9 0.90", "O 137 (In3Zn, was In2Zn) 2.90 -3.56 3.93 3.64 4.18 0.70", "O 156 (In2Ga) 2.95 5.37 5.55 5.05 5.86 0.21", "O 99 (In2Ga) 3.00 5.05 4.64 4.29 4.85 0.88", "O 115 (In3Zn) 3.08 -1.55 -1.41 -1.39 -1.48 0.61", "O 154 (InGaZn) 3.14 4.81 -5.13 -4.87 -5.24 0.94", "O 125 (In3Ga) 3.14 -1.49 -1.49 -1.40 -1.55 0.40", "O 132 (In2Ga) 3.21 4.95 5.43 5.03 5.70 0.75", "O 96 (In2GaZn) 3.27 2.51 1.29 1.21 1.34 0.24", "O 136 (In2Zn2) 3.28 4.54 4.29 4.00 4.49 0.27", "Zn 66 (4 O) 3.49 36.0 21.5 21.8 21.9 0.89", "Ga 36 (4 O) 3.70 -12.4 -10.3 -10.3 -10.6 0.90", "In 27 (6 O) 3.70 98 -48 -47 -50 0.67", "In 20 (6 O) 3.72 138 111 109 115 0.86", "Ga 51 (4 O) 3.83 21.6 16.8 17.0 17.3 0.92"]}, "run_times": ["r²SCAN ground state, with core levels and field gradients, in VASP, 2 runs (171 to 172 atoms): 606 to 719 s each on 16 vCPUs (AMD EPYC, Intel Xeon).", "LAK ground state, with core levels and field gradients, in VASP (172 atoms): 719 s on 16 vCPUs (Intel Xeon).", "HSE06 ground state, with core levels and field gradients, in VASP (172 atoms): 4,335 s on 16 vCPUs (AMD EPYC)."]}